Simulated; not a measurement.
{"formula": "NaTlSiF6", "space_group": "P312", "property": "band gap", "method": {"name": "HSE06, without phonons or spin–orbit coupling, but for the values that name the coupling", "program": "dft", "known_error": "In our tests on ten halides of Tl or Pb, HSE06 without spin–orbit coupling missed the measured gap by 0.3 eV on average, either way."}, "notes": ["HSE06's band edges were sought on its k-mesh, at points where the ground state's bands lie at or near their edges, and where its own levels pointed to a narrower gap. So a place that symmetry doesn't fix is usually taken from those bands, and is only rough.", "The change that spin–orbit coupling makes to the gap is from HSE06 made self-consistent with it.", "In our tests on five halides of Tl or Pb, HSE06's gap with the coupling was 0.4 to 1.0 eV narrower than the measured one.", "Coordinates of k are in the reciprocal axes of the conventional cell."], "values": {"band_gap_eV": 6.7, "gap_type": "indirect", "valence_top_at": "near k = (0.33, 0.33, 0.16)", "conduction_bottom_at": "M", "least_direct_gap_eV": 6.87, "least_direct_gap_at": "M", "band_gap_with_spin_orbit_eV": 6.42, "least_direct_gap_with_spin_orbit_eV": 6.55}, "structure": {"cell": {"a": 5.492, "c": 5.633}, "sites": [["Na", "1a", 0, 0, 0], ["Tl", "1d", "1/3", "2/3", 0.5], ["Si", "1e", "2/3", "1/3", 0], ["F", "6l", 0.4097, 0.084, 0.8268]], "relaxed_in": "r²SCAN", "starting_structure": "a calculated one from the Alexandria database"}, "ground_state": {"method": "r²SCAN", "program": "dft", "energy_above_hull_meV_per_atom": 29, "band_gap_eV": 5.96, "band_gap_with_spin_orbit_eV": 5.64, "magnetic_order": "none"}, "run_times": {"this_property": ["HSE06 single point with band energies, 2 runs (9 atoms): 13 s (4×4×4 k-mesh, bands at 1 k-point) and 18 s (3×3×3 k-mesh, bands at 3 k-points) on 16 vCPUs (Intel Xeon).", "HSE06+SOC single point with band energies (9 atoms, 3×3×3 k-mesh, bands at 3 k-points): 57 s on 16 vCPUs (AMD EPYC).", "Together these used 23 vCPU-minutes."]}}